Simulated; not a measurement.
{"formula": "Rb3Tl2I5", "space_group": "C2/m", "property": "point defect", "of": {"defect": "Tb on Tl's site"}, "method": {"name": "r²SCAN+rVV10 supercell at one k-point, searched from several starting structures in PBEsol, corrected for its size, and set against HSE06's band edges, with the 4f electrons of Tb held in the core, as many as Tb³⁺ has", "program": "VASP 6.6.1, with our DFT code for the band edges and the permittivity, and pydefect 0.10.1 for the correction", "known_error": "This sort of defect wasn't checked systematically, but donors' levels deeper than 0.1 eV were 0.4 eV from measured ones on average, and anion vacancies' 0.6 eV; any level at which the 4f shell of Tb gains or loses an electron is missing, and so is any charge that needs one; formation energies were 0.5 eV off for Schottky and Frenkel pairs, nearly all in halides, and a like calculation of neutral oxygen vacancies was 0.8 eV off."}, "notes": ["Charges from +2 to 0 were calculated, in a supercell of 50 atoms whose images lie 12.4 Å apart. There, at one mean-value k-point, away from Γ, VASP relaxed ten defect structures with PBEsol, and then, with r²SCAN+rVV10, the best at each charge that the defect held. A relaxation stops, often at its first step in the second functional, once it is predicted to gain under 4 meV more in the first or 8 meV in the second, and that gain is counted. One that runs out of steps may have up to 50 meV left. The size correction (after Kumagai and Oba) uses a static permittivity of 6.9 to 8.9 by axis.", "The 4f electrons of Tb are held in the core, so any band edge, level or trapping that they would bring is left out.", "Only the nearest neighbours are listed, so longer bonds may be left out. In such a compound of Tl, HSE06's gap may be too wide as well as too narrow, and the levels' depths err with it. The edges' error also passes into the formation energies of charged states, and of those with a shallow or localised carrier.", "The remaining notes are on the crystal's structure and ground state.", "Without spin–orbit coupling, the gap in r²SCAN+rVV10 of a halide of Tl or Pb is typically about 10% too narrow.", "With spin–orbit coupling a gap in r²SCAN+rVV10 is usually too narrow, so it needn't be nearer the real one than the gap without."], "caution": "Some of these results are doubtful; see the notes after them.", "values": {"host_band_gap_eV": 3.81, "stable_charges": [2, 1, 0], "further_charges_may_be_stable": true, "transition_levels": [{"charges": "+2/+1", "above_valence_band_eV": 2.96, "below_conduction_band_eV": 0.85}, {"charges": "+1/0", "above_valence_band_eV": null, "below_conduction_band_eV": null}], "formation_energy_with_fermi_level_at_valence_band_top_eV": {"+2": -3.19, "+1": -0.23, "0": null}, "formation_energy_with_fermi_level_in_mid_gap_eV": 0.62, "growth_for_these_energies": {"favours_the_defect": "most", "chemical_potentials_from_elements_at_0_K_eV": {"Tb": -2.39, "Tl": 0.0}, "in_equilibrium_with": ["the phases into which the crystal would decompose, in its place", "elemental Tl", "solid RbI from the Materials Project", "solid TlI from the Materials Project", "solid Rb₂TbI₅ (structure by analogy)"]}, "unpaired_electrons_outside_4f_shells": {"+2": 0, "+1": 1}, "capture_of_a_carrier": {"charge_before": 1, "captures": "hole", "zero_phonon_line_eV": 2.96, "relaxation_energy_eV": 0.47, "mean_phonon_energy_meV": 12, "huang_rhys_factor": 40.9, "classical_barrier_to_nonradiative_capture_eV": 3.29, "emission_peak_if_radiative_eV": 2.49, "emission_width_at_300_K_eV": 0.37}}, "structure": {"cell": {"a": 16.777, "b": 5.072, "c": 12.377, "beta": 119.38}, "sites": [["Rb", "2a", 0, 0, 0], ["Rb", "4i", 0.2038, 0, 0.7958], ["Tl", "4i", 0.4021, 0, 0.5961], ["I", "2c", 0, 0, 0.5], ["I", "4i", 0.1962, 0, 0.3111], ["I", "4i", 0.402, 0, 0.1075]], "relaxed_in": "r²SCAN+rVV10", "starting_structure": "a calculated one from the Alexandria database"}, "ground_state": {"method": "r²SCAN+rVV10", "program": "our DFT code", "energy_above_hull_meV_per_atom": 13, "magnetic_order": "none"}, "notes_on_the_results": {"notes": ["Aligned by the mean electrostatic potential, HSE06's valence-band top lies 0.22 eV below r²SCAN+rVV10's, and its conduction-band bottom 0.19 eV above r²SCAN+rVV10's, whose gap is 3.40 eV with the supercell's settings. These values leave out spin–orbit coupling, which narrows the ground state's gap by 0.44 eV. Unless it is said below, a deep level stays put while those edges move, so its depth changes by that edge's shift.", "The level (+1/0) isn't given: a further electron may well be held like the one before it, but this method can't show how deeply. It isn't known whether the defect can turn negative.", "At a charge of +2, it has 6 I at 3.06 to 3.12 Å, where Tl had 6 I at 3.52 Å. At a charge of +1, with one unpaired electron and 94% of the atoms' spin on one Tb, it has 6 I at 3.15 to 3.20 Å, where Tl had 6 I at 3.52 Å.", "These energies put the crystal 13 meV per atom above its competing phases of other formulas, which is within the functional's error, so it is taken as level with them, which narrows the chemical potentials' range or fixes them.", "At a charge of +1 the defect can capture a hole from the valence-band top, which frees 2.96 eV. The atoms then move, by 4.9 amu^½ Å in mass-weighted distance, and give 0.47 eV to phonons, so the emission peaks at 2.49 eV. Of that relaxation, 0.21 eV is the correction for the cell's size, mostly for the ions' polarisation beyond it. The motion and its forces are only those within the cell. By the forces that set off that motion, the phonons' mean energy is 12 meV, and so the Huang–Rhys factor is 41. That makes the band 0.17 eV wide at half its height in the cold, and 0.37 eV at 300 K. The two states' parabolas cross 3.3 eV up, which is the classical barrier to capture without light. Any error in HSE06's gap passes into these energies. Stiff modes rule the phonons' mean energy, so the Huang–Rhys factor is a lower bound. This isn't the light of a transition within Tb's own d or f shells, which wasn't calculated. The hole is taken from its band's edge, though by this method it first traps itself in this crystal, by 0.43 eV, which would lower the zero-phonon line by as much. In our tests in GaN, this method's emission peaks were 0.15 to 0.9 eV too low.", "These numbers aren't settled, and are only for information. With the Fermi level at the valence-band top, the formation energy came out at 3.45 eV or less at a charge of 0. A bound isn't a run's energy, but that of the next charge with a weakly bound carrier added.", "I₂ is taken as no richer than at 1000 K and 1 bar, and all else is at 0 K. With the Fermi level less than 1.59 eV above the valence-band top its energy is below zero, so it would form until it had pushed the Fermi level back."]}, "run_times": {"this_property": ["Our DFT code, r²SCAN single point, 2 runs (10 atoms): 10 s (20 k-points) and 22 s (108 k-points) on 4 vCPUs (Intel Xeon).", "Our DFT code, r²SCAN single point with band energies (10 atoms, 20 k-points, bands at 62 k-points): 12 s on 16 vCPUs (Intel Xeon).", "Our DFT code, r²SCAN single point with band energies, 2 runs (10 atoms): 16 s (54 k-points, bands at 4 k-points) and 44 s (20 k-points, bands at 44 k-points) on 4 vCPUs (Intel Xeon).", "Our DFT code, HSE06 single point with band energies (10 atoms, 16 k-points, bands at 4 k-points): 77 s on 16 vCPUs (AMD EPYC).", "Our DFT code, r²SCAN DFPT Γ-point phonons, permittivity and Born charges with their ground state (10 atoms, 20 k-points, further k-points of its own for the field's response): 71 s on 16 vCPUs (Intel Xeon).", "pydefect, finite-size charge corrections, 9 runs: 2 s each on 4 vCPUs (Intel Xeon), summing to 18 s.", "Its runs, timed or not, include those on the perfect crystal, and any on an element, but not those behind its hull of competing phases."]}}